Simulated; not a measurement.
{"film": "borosilicate glass with four B to 15 Si", "gas": "He", "method": "Plane-wave PAW DFT in VASP 6.6.1, at Γ, in fixed periodic cells with one neutral molecule or atom of the gas. The learned potential PET-MAD-S 1.6, with D3, proposed the sites and paths, and chose the optimiser's steps. Any structure here was then relaxed on r²SCAN+rVV10's own forces, with a cutoff of 400 eV and VASP's standard PAW datasets for most non-metals. Those settings also gave the vibrations, and leave multiple bonds such as N₂'s about 1% too long. Energies are single points at those structures, with more accurate datasets and a cutoff of 600 eV, in r²SCAN+rVV10, rev-vdW-DF2, PBE0-D3(BJ) and r²SCAN. The last lacks long-range dispersion, and any of them may prefer another site or path than the first's. Spin is assumed to be absent. Energies have no zero-point or thermal term, unless they say so.", "cells": "The film is modelled by 5 periodic cells, with no surface, which were chosen from 12 for a low energy and a wide gap. Each was built from chosen groups, with no dangling bond, by Wooten, Winer and Weaire's bond switching on our own rough springs, at a chosen 2.12 g/cm³, so its chemistry is assumed, and a deposited film has more defects. The learned potential PET-MAD-S 1.6 then relaxed each, with or without a brief anneal, and kept whichever of 40 or more local disturbances lowered it, and r²SCAN+rVV10 relaxed it to zero stress. This case tried 5 of them, with their atoms relaxed again in VASP.", "check_against_measurements": "This case has no verdict of its own. r²SCAN+rVV10's medians, with zero-point energy, were compared with measurements by marks that were set beforehand. For He, Ne, H₂, O₂, Ar and N₂ in plain, melt-quenched amorphous SiO₂ they're 0.07 eV from silica glass's heats of solution on average, and five bind too strongly. That passes the mark of 0.1 eV, but is 64% of their mean size, so it shows little more than that they're small. SiO₂ of ordinary density that was built by bond switching does the same.", "known_errors": "These are in r²SCAN+rVV10, with percentages of the values' mean size. A case's cells scatter by 0.12 eV (33%) on average, as a standard deviation, so a median of five is itself rough. In cells of 22 films, nearly all of light elements, eight k-points, relaxing at the final settings, or single points in a second code (our DFT code) each moved the value by at most 0.006 eV (under 2%) on average, as did eight copies of the cell with one molecule, in the learned potential. A harder search from another seed found a site more than 0.05 eV lower in 1 of 30 cells, by 0.38 eV (57% of that one).", "film_alone": {"atoms_in_a_cell": {"Si": 30, "B": 8, "O": 72}, "density_g_per_cm3": 2.19, "median_gap_at_Γ_eV": {"r²SCAN+rVV10": 6.21, "rev-vdW-DF2": 5.44, "PBE0-D3(BJ)": 8.28, "r²SCAN": 6.35}}, "definitions": "A cell's energy of solution is that of moving one molecule or atom from the vacuum to the lowest site found in that cell, and is negative where it binds. The gas has to stay whole, with no new covalent bond, though it may bind to a metal's ion, and H₂O, NH₃, HF and H₂ to any cation. The potential relaxed it from dozens of starts in each cell, and r²SCAN+rVV10 from the lowest few of those. A real film also has rare sites that cells so small lack, which could hold the first of a gas more tightly. The gas's vibrations are harmonic, with the film held. One whose force constant is negative or under 0.05 eV/Å² is listed as soft, and is raised to that wherever it's used. The film's strain energy is that of its atoms as they stand, with the gas taken away, minus the relaxed film's. Two of the film's atoms count as bonded up to 0.33 Å beyond their covalent radii's sum, but not a metal to a metal, Si or Ge, nor two cations that only share an edge. A bond is listed as broken or made only if their distance also changes by more than 0.5 Å.", "cells_with_a_value": 5, "median_energy_of_solution_eV": {"r²SCAN+rVV10": -0.04, "rev-vdW-DF2": -0.06, "PBE0-D3(BJ)": -0.05, "r²SCAN": -0.01}, "methods_with_dispersion_agree": {"on_the_sign": true, "spread_eV": 0.02}, "r²SCAN+rVV10's_median_with_the_gas's_zero-point_energy_eV": -0.03, "by_cell": {"cell 1": {"energy_above_the_free_gas_eV": {"r²SCAN+rVV10": -0.04, "rev-vdW-DF2": -0.06, "PBE0-D3(BJ)": -0.05, "r²SCAN": -0.01}, "r²SCAN+rVV10": {"zero-point_energy_above_the_free_gas's_eV": 0.01, "gas's_wavenumbers_per_cm": ["soft", "soft", "soft"], "nearest_contacts_Å": "He···O 3.28, He···O 3.28, He···O 3.60, He···O 3.64, He···O 3.67, He···O 3.69", "gas's_Bader_charge": 0.0, "from_its_centre_to_the_untouched_film's_nearest_atom_Å": 3.28, "film's_largest_move_Å": "O 0.02", "film's_strain_energy_eV": 0.0, "film's_bonds_changed": "none", "film's_atoms_within_4_Å_of_that_centre": "O -1.00 -3.10 -0.37; O 2.79 -1.43 0.96; O -0.40 -1.67 -3.16; O 1.31 -2.97 -1.65; O 2.06 -0.80 -2.93; O -2.18 -2.32 1.87; O 2.62 0.68 2.60; O 3.63 0.96 0.16; Si 3.49 -0.03 1.43; Si 0.47 -3.74 -0.50; O 1.20 -3.55 0.93; Si 1.13 -2.14 -3.03; O -3.64 -0.12 -1.33; Si -2.37 -3.09 0.46; O -3.22 2.24 -0.23; O -1.64 3.19 1.60"}}, "cell 2": {"energy_above_the_free_gas_eV": {"r²SCAN+rVV10": -0.04, "rev-vdW-DF2": -0.06, "PBE0-D3(BJ)": -0.05, "r²SCAN": -0.01}, "r²SCAN+rVV10": {"zero-point_energy_above_the_free_gas's_eV": 0.01, "gas's_wavenumbers_per_cm": ["soft", "soft", 80], "nearest_contacts_Å": "He···O 3.10, He···O 3.21, He···O 3.22, He···O 3.29, He···O 3.36, He···O 3.36", "gas's_Bader_charge": -0.01, "from_its_centre_to_the_untouched_film's_nearest_atom_Å": 3.09, "film's_largest_move_Å": "O 0.01", "film's_strain_energy_eV": 0.0, "film's_bonds_changed": "none", "film's_atoms_within_4_Å_of_that_centre": "O 2.12 -1.95 1.13; O -1.36 0.46 -2.87; O -0.44 3.18 -0.26; O -2.44 -2.20 -0.19; O 2.63 0.92 -1.87; O -0.45 2.48 2.22; O -1.81 0.27 2.84; B 2.13 -1.35 2.35; O 1.42 -3.07 -1.06; B -1.95 -2.79 -1.31; O 2.65 -0.10 2.51; O -1.86 -2.09 -2.48; Si 0.15 3.55 1.19; Si 1.69 -3.37 0.50; O 3.95 0.05 0.23; O -0.58 2.71 -2.85; Si -1.62 1.86 3.13"}}, "cell 3": {"energy_above_the_free_gas_eV": {"r²SCAN+rVV10": -0.04, "rev-vdW-DF2": -0.06, "PBE0-D3(BJ)": -0.05, "r²SCAN": -0.01}, "r²SCAN+rVV10": {"zero-point_energy_above_the_free_gas's_eV": 0.01, "gas's_wavenumbers_per_cm": ["soft", "soft", 70], "nearest_contacts_Å": "He···O 3.21, He···O 3.22, He···O 3.33, He···B 3.38, He···O 3.56, He···O 3.60", "gas's_Bader_charge": 0.0, "from_its_centre_to_the_untouched_film's_nearest_atom_Å": 3.21, "film's_largest_move_Å": "O 0.01", "film's_strain_energy_eV": 0.0, "film's_bonds_changed": "none", "film's_atoms_within_4_Å_of_that_centre": "O 1.21 -2.75 -1.11; O 0.39 1.05 3.02; O 0.20 -2.72 1.91; B -0.28 -0.08 3.37; O 0.22 -1.54 -3.21; O 2.59 -0.79 -2.38; Si 1.58 -2.04 -2.52; O 3.53 1.29 0.17; O 3.56 -1.37 0.39; O 2.94 0.26 2.50; O -3.71 -1.05 0.39; O -1.62 -0.12 3.51; O 0.47 -1.19 3.67; O -2.85 -1.80 -1.99"}}, "cell 4": {"energy_above_the_free_gas_eV": {"r²SCAN+rVV10": -0.04, "rev-vdW-DF2": -0.04, "PBE0-D3(BJ)": -0.04, "r²SCAN": 0.0}, "r²SCAN+rVV10": {"zero-point_energy_above_the_free_gas's_eV": 0.02, "gas's_wavenumbers_per_cm": ["soft", 100, 160], "nearest_contacts_Å": "He···O 2.93, He···O 2.95, He···O 3.06, He···O 3.09, He···O 3.10, He···O 3.14", "gas's_Bader_charge": -0.01, "from_its_centre_to_the_untouched_film's_nearest_atom_Å": 2.92, "film's_largest_move_Å": "O 0.02", "film's_strain_energy_eV": 0.0, "film's_bonds_changed": "none", "film's_atoms_within_4_Å_of_that_centre": "O -0.58 -1.98 2.08; O -0.65 2.16 -1.90; O 0.81 0.24 -2.95; O -1.18 0.56 2.80; O 2.84 0.56 1.11; O -1.84 2.53 0.29; B -1.38 -2.57 1.17; O 2.84 -0.24 -1.37; Si -0.37 -0.80 3.16; O 1.19 -0.44 3.03; O -2.58 -1.99 0.82; Si 2.00 -0.80 -2.60; Si -2.11 2.30 -1.29; O 1.44 -2.26 -2.21; O -2.96 0.97 -1.60; Si 0.46 1.82 -3.00; O -2.11 -1.38 -2.51; Si 3.59 0.70 -0.32; Si 2.68 -0.02 2.59; O 0.49 2.63 2.82; O -1.06 -3.79 0.63"}}, "cell 5": {"energy_above_the_free_gas_eV": {"r²SCAN+rVV10": -0.05, "rev-vdW-DF2": -0.07, "PBE0-D3(BJ)": -0.06, "r²SCAN": -0.01}, "r²SCAN+rVV10": {"zero-point_energy_above_the_free_gas's_eV": 0.01, "gas's_wavenumbers_per_cm": ["soft", "soft", 80], "nearest_contacts_Å": "He···O 3.19, He···O 3.22, He···O 3.29, He···O 3.32, He···O 3.33, He···O 3.37", "gas's_Bader_charge": -0.01, "from_its_centre_to_the_untouched_film's_nearest_atom_Å": 3.18, "film's_largest_move_Å": "O 0.01", "film's_strain_energy_eV": 0.0, "film's_bonds_changed": "none", "film's_atoms_within_4_Å_of_that_centre": "O 3.03 -0.62 0.76; O -2.42 0.15 -2.12; O 0.56 3.25 0.05; O -1.50 0.95 2.81; O 0.06 -1.08 -3.15; O 1.88 -2.79 -0.07; O -1.85 2.68 0.90; O 2.84 1.96 0.36; O -1.87 -2.34 -1.85; B -1.43 -0.31 3.33; Si -3.05 -1.26 -1.61; Si 3.19 -1.89 -0.24; O -0.25 -0.90 3.60; O -3.51 -1.22 -0.08; Si -2.64 1.78 1.99; O -3.64 0.67 1.35; Si 3.83 0.78 0.82"}}}, "run_times": ["r²SCAN+rVV10 relaxation and vibrations of the free gas, in VASP (1 atoms): 45 s on 16 vCPUs (AMD EPYC).", "single points in r²SCAN+rVV10, then rev-vdW-DF2, then r²SCAN, then PBE0-D3(BJ), in VASP, 16 runs (1 to 111 atoms): 185 to 1,698 s each on 16 vCPUs (AMD EPYC, Intel Xeon).", "r²SCAN+rVV10 relaxation of the film alone, in VASP, 7 runs (110 atoms): 258 to 868 s each on 16 vCPUs (AMD EPYC, Intel Xeon).", "the search for sites and paths with the learned potential PET-MAD-S 1.6, 5 runs (111 atoms): 549 to 1,742 s each on 16 vCPUs (AMD EPYC, Intel Xeon).", "r²SCAN+rVV10 relaxation of the gas at a site, in VASP, 20 runs (111 atoms): 149 to 929 s each on 16 vCPUs (AMD EPYC, Intel Xeon).", "r²SCAN+rVV10 search for the saddle at a top, in VASP, 19 runs (111 atoms): 319 to 698 s each on 16 vCPUs (AMD EPYC, Intel Xeon).", "r²SCAN+rVV10 relaxations from both sides of the highest top, in VASP, 5 runs (111 atoms): 719 to 1,548 s each on 16 vCPUs (AMD EPYC).", "single points in r²SCAN+rVV10, in VASP, 10 runs (110 atoms): 224 to 349 s each on 16 vCPUs (AMD EPYC, Intel Xeon).", "r²SCAN+rVV10 vibrations of the gas in the held film, in VASP, 10 runs (111 atoms): 267 to 432 s each on 16 vCPUs (AMD EPYC, Intel Xeon)."]}